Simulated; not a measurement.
{"material": "A free film of tetragonal (P4₂/nmc) Hf0.5Zr0.5O2 with (101) faces, 6 layers of cations thick, at its crystal's own lattice, bare, doped with 1 × (2 Dy for Hf and 1 O vacancy) in the cell", "series": ["A free film of tetragonal (P4₂/nmc) Hf0.5Zr0.5O2 with (101) faces, 6 layers of cations thick, at its crystal's own lattice, bare, doped with 1 × (a dopant's neutral group) in the cell. What changes is the dopant.", "A free film of a compound in the phase tetragonal (P4₂/nmc) with (101) faces, 6 layers of cations thick, at its crystal's own lattice, bare, doped with 1 × (2 Dy for the host's cation and 1 O vacancy) in the cell. What changes is the compound.", "A free film of Hf0.5Zr0.5O2, 6 layers of cations thick, with 4 in each, at its crystal's own lattice, doped with 1 × (2 Dy for Hf and 1 O vacancy) in the cell. What changes is the phase and its face."], "method": "Plane-wave PAW DFT in VASP 6.6.1, with static nuclei and a 600 eV cutoff, on a neutral periodic film of Zr12Hf10Dy2O47 with 14 Å of vacuum and a dipole correction. It was cut from the crystal's r²SCAN+rVV10 structure (indexed on a cell of 3.580, 3.580 and 5.181 Å at 90.0°, 90.0° and 90.0°), with a face of 7.159 × 7.243 Å at 60.4°. Hf and Zr fill alternate planes, which cross the film. The 4f shell of Dy is held in the core. Energies are on a 1×2 k-mesh that is shifted off Γ. Levels are on a 2×2 one with Γ, which can miss a band's edge, and so are HSE06's energies, as differences from r²SCAN+rVV10's. One-shot HSE06 is HSE06's energy and levels on r²SCAN+rVV10's orbitals, without self-consistency. There is no vibrational energy, substrate or electrode. The cell has 24 cation sites, 4 in each layer, so the dopants aren't dilute. At each depth the learned potential PET-MAD, with an electrostatic term of ours, searched their sites and surroundings, from the undoped film's r²SCAN+rVV10 structure. The dopants stay in the named layers of cations, or for an anion beside them, and anything that only balances their charge may lie about a layer further. The middle is only 2 layers under a face's, so it isn't the bulk. It is both central layers, which dopants may share, so the sign of the vacuum's step there can depend on which the search took. A dopant may also take a Zr's place, and that Zr then takes a nearby Hf's in its layer. r²SCAN+rVV10 relaxed the lowest few, with every atom free and steps from PET-MAD, and the other functionals' values are single points on the lowest that keeps the phase, or failing that the lowest. For the solution energy the undoped film takes up 2 cations of bixbyite Dy2O3 and gives off 2 cations of monoclinic HfO2. By our own mark, a doped film keeps its phase if the bonds of the half of its cations that lie furthest from the dopants are, as vectors, within 0.16 Å of the undoped film's on average.", "known_errors": ["r²SCAN+rVV10's segregation energies, against 4 estimated from annealed surfaces (Y in ZrO2 and Al2O3, Ca in MgO and Mg in Al2O3): 143% off on average (our mark is 50%), and 3 are too large in size; 4 of 4 have the right sign. This missed our marks. Their trends across dopants, and the solution energies, are unchecked.", "The crystals' ionisation energies in HSE06, one-shot or self-consistent, against 9 from photoemission on oxides and GaN: 7% off on average (our mark is 10%), and 3 are too large in size; the changes between them are 71% off (mark 50%), and 24 of 27 go the right way. This missed our marks.", "A search with twice the effort, from another seed, found a lower form, by over 0.05 eV a cell, in 3 of 35 of the dopants' depths that keep their phase. The largest gain was 1.05 eV a cell, or 70% of their mean solution energy.", "In PBEsol, Quantum ESPRESSO's energies for each area differ from VASP's by 1.1% on average, in 82 of our bare films.", "On average over the 306 of our bare Hf0.5Zr0.5O2 films that had both, one-shot HSE06 differs from self-consistent HSE06 by 0.2% in the energy for each area, +0.05 eV (+0.6%) in the ionisation energy and +0.13 eV (+2.4%) in the gap.", "A dopant's own empty level may be further off. One-shot gaps are wider than self-consistent ones by 10% in TiO2, 32% in CeO2, and within 5% of them in our other compounds that had both.", "A doped film often has several nearly tied forms, and which is lowest can change the vacuum's step by 1 eV, or as much as its whole size."], "doubts": ["Some of these results are doubtful; see the notes after them."], "thickness_at_the_crystal's_density_nm": 1.77, "segregation_energy_eV_per_Dy": {"about": "The film's energy with the dopants there, over that with them in its middle.", "in the top layer": {"r²SCAN+rVV10": -0.633, "r²SCAN": -0.609, "PBEsol": -0.532, "LDA": -0.55, "one-shot HSE06": -0.606, "methods_agree_on_the_sign": "yes"}, "in the second layer": {"r²SCAN+rVV10": -0.509, "r²SCAN": -0.507, "PBEsol": -0.485, "LDA": -0.503, "one-shot HSE06": -0.518, "methods_agree_on_the_sign": "yes"}}, "about_the_edges": "Against the vacuum beside each face. The film's own edges are its last filled and first empty levels, wherever in the film they lie.", "the_undoped_film's_own_edges_eV": {"r²SCAN+rVV10": {"top": {"ionisation_energy": 7.13, "electron_affinity": 2.75}, "bottom": {"ionisation_energy": 7.14, "electron_affinity": 2.77}, "gap": 4.37}, "one-shot HSE06": {"top": {"ionisation_energy": 7.87, "electron_affinity": 2.24}, "bottom": {"ionisation_energy": 7.89, "electron_affinity": 2.26}, "gap": 5.63}}, "about_the_sites": "Coordinations are Hoppe's effective ones, with their weighted bond lengths, and charges are Bader's. A vacancy's place is the undoped film's O site that is left over when the others are paired with the doped film's anions. Those often move so that two or more sites share the vacancy, and another of them, a few Å away, could then as well have been given.", "with_the_dopants": {"in the top layer": {"search": "PET-MAD relaxed 804 starts, of which 234 left the phase, and r²SCAN+rVV10 relaxed 4. Of PET-MAD's starts, 8 came from the forms that like dopants or hosts take. The others ended -0.36 (out of the phase), -0.35 (out of the phase) and +0.00 eV from this one.", "r²SCAN+rVV10_change_in_the_bonds_far_from_them_A": 0.02, "that_change_in_each_layer_from_the_top_A": [0.4, 0.42, 0.1, 0.03, 0.01, 0.02], "solution_energy_eV_per_Dy": {"r²SCAN+rVV10": -0.847, "r²SCAN": -0.838, "PBEsol": -0.779, "LDA": -0.813, "one-shot HSE06": -0.853, "methods_agree_on_the_sign": "yes"}, "change_from_the_undoped_film_in_the_top's_vacuum_over_the_bottom's_eV": {"r²SCAN+rVV10": -0.11, "r²SCAN": -0.11, "PBEsol": -0.14, "LDA": -0.14}, "the_film's_own_edges_eV": {"r²SCAN+rVV10": {"top": {"ionisation_energy": 6.93, "electron_affinity": 2.65}, "bottom": {"ionisation_energy": 7.06, "electron_affinity": 2.77}, "gap": 4.29}, "one-shot HSE06": {"top": {"ionisation_energy": 7.68, "electron_affinity": 2.13}, "bottom": {"ionisation_energy": 7.81, "electron_affinity": 2.26}, "gap": 5.54}}, "r²SCAN+rVV10_sites": [{"what": "Dy", "depth_under_the_top_layer_A": 0.08, "coordination": 6.5, "bond_A": 2.337, "bader_charge_e": 2.14}, {"what": "Dy", "depth_under_the_top_layer_A": 0.08, "distances_to_those_before_A": [3.51], "coordination": 6.5, "bond_A": 2.337, "bader_charge_e": 2.14}, {"what": "O vacancy", "depth_under_the_top_layer_A": 2.12, "distances_to_those_before_A": [4.06, 4.06]}]}, "in the second layer": {"search": "PET-MAD relaxed 804 starts, of which 142 left the phase, and r²SCAN+rVV10 relaxed 3. Of PET-MAD's starts, 8 came from the forms that like dopants or hosts take. The others ended +0.00 and +0.13 eV from this one.", "r²SCAN+rVV10_change_in_the_bonds_far_from_them_A": 0.04, "that_change_in_each_layer_from_the_top_A": [0.52, 0.32, 0.11, 0.06, 0.03, 0.02], "solution_energy_eV_per_Dy": {"r²SCAN+rVV10": -0.723, "r²SCAN": -0.735, "PBEsol": -0.731, "LDA": -0.766, "one-shot HSE06": -0.765, "methods_agree_on_the_sign": "yes"}, "change_from_the_undoped_film_in_the_top's_vacuum_over_the_bottom's_eV": {"r²SCAN+rVV10": -1.09, "r²SCAN": -1.09, "PBEsol": -1.01, "LDA": -1.01}, "the_film's_own_edges_eV": {"r²SCAN+rVV10": {"top": {"ionisation_energy": 6.03, "electron_affinity": 1.99}, "bottom": {"ionisation_energy": 7.14, "electron_affinity": 3.1}, "gap": 4.04}, "one-shot HSE06": {"top": {"ionisation_energy": 6.77, "electron_affinity": 1.53}, "bottom": {"ionisation_energy": 7.89, "electron_affinity": 2.64}, "gap": 5.25}}, "r²SCAN+rVV10_sites": [{"what": "Dy", "depth_under_the_top_layer_A": 2.94, "coordination": 7.6, "bond_A": 2.326, "bader_charge_e": 2.13}, {"what": "Dy", "depth_under_the_top_layer_A": 2.98, "distances_to_those_before_A": [3.62], "coordination": 7.6, "bond_A": 2.313, "bader_charge_e": 2.13}, {"what": "O vacancy", "depth_under_the_top_layer_A": 0.75, "distances_to_those_before_A": [4.03, 4.2]}]}, "in the middle": {"search": "PET-MAD relaxed 856 starts, of which 796 left the phase, and r²SCAN+rVV10 relaxed 3. Of PET-MAD's starts, 11 came from the forms that like dopants or hosts take. The others ended -0.49 (out of the phase) and +0.60 (out of the phase) eV from this one.", "r²SCAN+rVV10_change_in_the_bonds_far_from_them_A": 0.13, "that_change_in_each_layer_from_the_top_A": [0.37, 0.53, 0.35, 0.1, 0.03, 0.02], "solution_energy_eV_per_Dy": {"r²SCAN+rVV10": -0.214, "r²SCAN": -0.229, "PBEsol": -0.246, "LDA": -0.263, "one-shot HSE06": -0.247, "methods_agree_on_the_sign": "yes"}, "change_from_the_undoped_film_in_the_top's_vacuum_over_the_bottom's_eV": {"r²SCAN+rVV10": -0.46, "r²SCAN": -0.46, "PBEsol": -0.41, "LDA": -0.42}, "the_film's_own_edges_eV": {"r²SCAN+rVV10": {"top": {"ionisation_energy": 6.67, "electron_affinity": 2.54}, "bottom": {"ionisation_energy": 7.15, "electron_affinity": 3.02}, "gap": 4.13}, "one-shot HSE06": {"top": {"ionisation_energy": 7.42, "electron_affinity": 2.07}, "bottom": {"ionisation_energy": 7.89, "electron_affinity": 2.54}, "gap": 5.35}}, "r²SCAN+rVV10_sites": [{"what": "Dy", "depth_under_the_top_layer_A": 5.84, "coordination": 7.2, "bond_A": 2.311, "bader_charge_e": 2.13}, {"what": "Dy", "depth_under_the_top_layer_A": 5.84, "distances_to_those_before_A": [3.54], "coordination": 7.3, "bond_A": 2.312, "bader_charge_e": 2.13}, {"what": "O vacancy", "depth_under_the_top_layer_A": 3.57, "distances_to_those_before_A": [4.09, 4.1]}]}}, "r²SCAN+rVV10_structure_with_the_dopants_in_the_top_layer": {"cell_A": [[7.159, 0.0, 0.0], [3.58, 6.297, 0.0], [0.0, 0.0, 30.5]], "fractional_positions": {"O": "0.6124 0.2756 0.7701; 0.1281 0.7269 0.7672; 0.6456 0.7268 0.7672; 0.1059 0.2886 0.7552; 0.7891 0.9222 0.7132; 0.3117 0.8769 0.7068; 0.7282 0.4433 0.7038; 0.3289 0.4434 0.7038; 0.9547 0.5910 0.6667; 0.4673 0.0828 0.6594; 0.9502 0.0828 0.6594; 0.1180 0.2644 0.6197; 0.5803 0.3398 0.6189; 0.1624 0.7253 0.6173; 0.6128 0.7254 0.6172; 0.7739 0.9527 0.5779; 0.2769 0.9466 0.5701; 0.8107 0.3971 0.5639; 0.2927 0.3971 0.5639; 0.4460 0.6086 0.5273; 0.9348 0.6310 0.5256; 0.4841 0.0514 0.5172; 0.9650 0.0515 0.5172; 0.1115 0.2775 0.4776; 0.6107 0.2790 0.4776; 0.1455 0.7160 0.4699; 0.6392 0.7160 0.4699; 0.7808 0.9392 0.4308; 0.2780 0.9447 0.4303; 0.8120 0.3783 0.4206; 0.3101 0.3783 0.4206; 0.9489 0.6023 0.3816; 0.4492 0.6017 0.3814; 0.4796 0.0440 0.3736; 0.9772 0.0439 0.3735; 0.1172 0.2670 0.3331; 0.6163 0.2689 0.3328; 0.6467 0.7079 0.3248; 0.1452 0.7079 0.3247; 0.2858 0.9276 0.2871; 0.7847 0.9294 0.2866; 0.3147 0.3710 0.2788; 0.8157 0.3713 0.2788; 0.4534 0.5939 0.2363; 0.9523 0.5961 0.2360; 0.9807 0.0402 0.2299; 0.4767 0.0400 0.2299", "Zr": "0.4608 0.5790 0.7471; 0.9479 0.6049 0.7396; 0.7986 0.9030 0.6453; 0.2794 0.9416 0.6409; 0.6231 0.2543 0.5467; 0.1265 0.2475 0.5441; 0.9591 0.5825 0.4503; 0.4622 0.5763 0.4496; 0.2983 0.9042 0.3546; 0.7991 0.9025 0.3539; 0.6369 0.2297 0.2599; 0.1397 0.2239 0.2596", "Dy": "0.4562 0.0971 0.7378; 0.9471 0.0971 0.7378", "Hf": "0.8020 0.4135 0.6403; 0.2849 0.4136 0.6403; 0.6208 0.7522 0.5465; 0.1276 0.7523 0.5465; 0.4611 0.0813 0.4493; 0.9584 0.0812 0.4493; 0.7968 0.4088 0.3524; 0.2958 0.4088 0.3524; 0.6302 0.7410 0.2570; 0.1293 0.7410 0.2570"}}, "notes_on_the_results": {"doubts": ["The film with the dopants in the top layer is only metastable. Another, in which the bonds far from them change by 0.48 Å, lies 0.36 eV a cell lower in r²SCAN+rVV10. No barrier towards the lower film was calculated, so this one may only rest on a shoulder on the way there.", "The film with the dopants in the middle is only metastable. Another, in which the bonds far from them change by 0.42 Å, lies 0.49 eV a cell lower in r²SCAN+rVV10. No barrier towards the lower film was calculated, so this one may only rest on a shoulder on the way there.", "With the dopants in the middle, the bonds of a face's layer change by 0.37 Å, though the film passes our mark, so the values that count from it include that rearrangement.", "The undoped film may have such a lower form too, whether or not its own record has found one, so this doesn't show that the dopants cause it."]}, "run_times": ["a crystal's r²SCAN+rVV10 relaxation in VASP, with steps from PET-MAD, 2 runs (12 atoms): 246 to 473 s each on 16 vCPUs (AMD EPYC).", "a search of the faces with the learned potential PET-MAD, 2 runs (72 atoms): 333 to 535 s each on 16 vCPUs (AMD EPYC).", "a film's r²SCAN+rVV10 relaxation in VASP, with steps from PET-MAD, 15 runs (71 to 72 atoms): 735 to 2,203 s each on 16 vCPUs (AMD EPYC, Intel Xeon).", "a search of the dopants' sites with the learned potential PET-MAD, 12 runs (71 atoms): 389 to 781 s each on 32 vCPUs (AMD EPYC, Intel Xeon).", "a search of the dopants' sites with the learned potential PET-MAD, 4 runs (71 atoms): 86 to 165 s each on 8 vCPUs (AMD EPYC, Intel Xeon).", "a film's single points in VASP, in r²SCAN+rVV10, r²SCAN, PBEsol and the LDA, with Bader's charges by critic2, 4 runs (71 to 72 atoms): 1,339 to 1,446 s each on 16 vCPUs (AMD EPYC).", "a film's one-shot HSE06 single point in VASP, after one in r²SCAN+rVV10, 4 runs (71 to 72 atoms): 889 to 1,492 s each on 32 vCPUs (AMD EPYC).", "a crystal's single points in VASP, in r²SCAN+rVV10, r²SCAN, PBEsol and the LDA, with Bader's charges by critic2 (12 atoms): 261 s on 8 vCPUs (AMD EPYC).", "a crystal's one-shot HSE06 single point in VASP, after one in r²SCAN+rVV10, 2 runs (12 atoms): 135 to 313 s each on 8 vCPUs (AMD EPYC).", "a crystal's r²SCAN+rVV10 relaxation in VASP, with steps from PET-MAD (40 atoms): 1,267 s on 32 vCPUs (AMD EPYC).", "a crystal's single points in VASP, in r²SCAN+rVV10, r²SCAN, PBEsol and the LDA, with Bader's charges by critic2 (40 atoms): 959 s on 32 vCPUs (AMD EPYC).", "a crystal's one-shot HSE06 single point in VASP, after one in r²SCAN+rVV10 (40 atoms): 562 s on 16 vCPUs (AMD EPYC).", "a crystal's single points in VASP, in r²SCAN+rVV10, r²SCAN, PBEsol and the LDA, with Bader's charges by critic2 (12 atoms): 176 s on 16 vCPUs (AMD EPYC)."]}